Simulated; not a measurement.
{"formula": "V2AuN", "space_group": "R-3m", "property": "optical response and colour of a metal", "method": {"name": "r²SCAN", "program": "dft", "known_error": "In our tests on 21 metals, its reflectance near 633 nm missed the measured one by 4 percentage points in the median, but by 19 to 28 in copper, TiN and AuAl₂, and in an earlier test by 38 in VN."}, "notes": ["The spectrum is that of independent particles, without local fields or spin–orbit coupling. The free electrons' damping isn't calculated, but taken as 0.1 eV. The transitions between bands are smeared by 0.1 eV, and their lifetimes, which would smooth peaks and dips, are left out.", "A reflectance is a flat surface's at normal incidence, and the colour is that of its mirror reflection in daylight. They and ε are means over polarisations. The film is free-standing and has that mean ε, and the sunlight is AM1.5G. The sphere is far smaller than the wavelength, and a value for a range is a mean over photon energy. The dip is the lowest clear local minimum from 390 to 750 nm, and its place is only rough.", "r²SCAN puts the filled d bands of Au too high, so any transitions from them begin too low, in a true metal by some tenths of an eV. These are the figures of the magnetic order that is given, and can change much with that order. The plasma energy and colour can be far off if the moments are false.", "The lowest plasmon is taken as the first energy at which ε₁ rises through zero with an ε₂ under 2, or under 5 if that zero is sharp. The strongest peak of energy loss can lie far higher. Over 8 eV ε₁ often grazes zero, so the plasmon can be many eV wide, and another zero could have counted. Its energy hasn't been tested against measurement.", "The remaining notes are on the crystal's structure and ground state.", "r²SCAN can give a metal moments that are too large, or that the real one lacks, and can choose the wrong order."], "values": {"unscreened_plasma_energy_of_free_electrons_eV": 3.63, "least_unscreened_plasma_energy_over_polarisations_eV": 2.83, "polarisation_of_plasmon_and_onset": "across c", "lowest_plasmon_eV": 13.22, "interband_onset_eV": null, "reflectance_percent": {"450 nm": 56, "550 nm": 58, "633 nm": 56, "650 nm": 56}, "permittivity_at_633_nm": {"ε1": 2.3, "ε2": 25}, "dip_in_reflectance": {"wavelength_nm": 650, "reflectance_percent": 56}, "interband_ε2": {"0.5 eV": 72, "0.75 eV": 47, "1 eV": 39, "1.25 eV": 35, "1.5 eV": 32, "2 eV": 26, "3 eV": 13, "5 eV": 8.2}, "colour_CIELAB": {"L*": 81, "a*": -3, "b*": 1, "C*": 4}, "sunlight_absorbed_by_an_opaque_piece_percent": 40, "daylight_through_a_10_nm_film_percent": 17, "width_of_hyperbolic_range_eV": 0.0, "absorption_of_a_small_sphere_in_water_um2_per_um3": {"400 to 700 nm": 14, "700 to 1350 nm": 4.3}, "mean_interband_ε2_from_800_to_2500_nm": 42}, "structure": {"cell": {"a": 2.951, "c": 19.642}, "sites": [["V", "6c", 0, 0, 0.2192], ["Au", "3a", 0, 0, 0], ["N", "3b", 0, 0, 0.5]], "relaxed_in": "r²SCAN", "starting_structure": "a calculated one from the Alexandria database"}, "ground_state": {"method": "r²SCAN", "program": "dft", "energy_above_hull_meV_per_atom": 72, "magnetic_order": "antiferromagnetic"}, "notes_on_the_results": {"notes": ["The free electrons' plasma energy is 3.63 eV (4.0 across c and 2.8 along c). The plasmon is given for light polarised across c, where the crystal conducts best. That polarisation's ε₁ first rises through zero at 1.01 eV, but with an ε₂ of 43 that is too damped to count as a plasmon. The lowest zero that is sharp, or has little loss, is the plasmon at 13.22 eV.", "Up to 8 eV, the mean ε₂ of the transitions between bands has a local peak of 11 at 4.6 eV. For light polarised across c, the ε₂ of the transitions between bands is already over 1 at 0.3 eV, the lowest energy that is looked at, so no onset is given. A clear window, in which it stays under 1 just above the plasmon, is looked for only where the plasmon lies under 5 eV.", "At 633 nm, depending on the polarisation, it reflects 58% across c and 51% along c, a contrast of 7 points.", "The absorption of a small sphere of it in water has no strong, clear peak between 0.5 and 5 eV, but rises to 62 μm² per μm³ by 5 eV. The sphere's plasmon needs ε₁ near −3.5 and a small ε₂.", "From 3.03 eV to 4.70 eV, ε₁ is negative for one polarisation and positive for another, and that is the widest of several such stretches. But to count as hyperbolic it has to be larger in size than ε₂ in both, and no such range is 0.05 eV wide. Within that stretch it comes nearest at 3.77 eV, where ε is −3.1 + 9.2i across c and 2.9 + 8.4i along c."]}, "run_times": {"this_property": ["r²SCAN single point with independent-particle optics (8 atoms, 1,323 k-points, 105 bands, k·p interpolation between the k-points, spin-polarised): 36 s on 16 vCPUs (AMD EPYC)."]}}